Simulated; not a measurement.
{"formula": "Mg6Ag2Al", "space_group": "Immm", "property": "electric field gradients and quadrupole couplings", "method": {"name": "r²SCAN", "program": "dft", "known_error": "In our tests on 74 crystals, 83 quadrupole couplings of various elements lay typically 10% from the measured ones, and within 25% four times in five, though small ones can be far off."}, "notes": ["The gradients are for atoms at rest. Vzz is the tensor's principal value of largest size. A coupling is the size of eQVzz/h, for the isotope's tabulated quadrupole moment Q (Stone, IAEA, INDC(NDS)-0833, 2021). A site's number counts its element's sites in the structure's order."], "caution": "Some of these results are doubtful; see the notes after them.", "structure": {"cell": {"a": 8.361, "b": 8.984, "c": 9.912}, "sites": [["Mg", "8l", 0, 0.2083, 0.1632], ["Mg", "8m", 0.3095, 0, 0.2509], ["Mg", "8n", 0.3119, 0.2898, 0], ["Ag", "4e", 0.1754, 0, 0], ["Ag", "4i", 0, 0, 0.3602], ["Al", "2b", 0, 0.5, 0.5], ["Al", "2d", 0.5, 0, 0.5]], "relaxed_in": "r²SCAN", "starting_structure": "a calculated one from the Alexandria database"}, "values": {"sites": {"Mg1": {"Vzz_1e21_V_per_m2": -0.55, "asymmetry": 0.59, "isotope": "25Mg", "quadrupole_coupling_size_MHz": 2.63, "highest_NQR_line_MHz": 0.744}, "Mg2": {"Vzz_1e21_V_per_m2": 1.23, "asymmetry": 0.15, "isotope": "25Mg", "quadrupole_coupling_size_MHz": 5.94, "highest_NQR_line_MHz": 1.77}, "Mg3": {"Vzz_1e21_V_per_m2": -1.51, "asymmetry": 0.34, "isotope": "25Mg", "quadrupole_coupling_size_MHz": 7.25, "highest_NQR_line_MHz": 2.13}, "Ag1": {"Vzz_1e21_V_per_m2": 6.82, "asymmetry": 0.1}, "Ag2": {"Vzz_1e21_V_per_m2": -1.45, "asymmetry": 0.77}, "Al1": {"Vzz_1e21_V_per_m2": 1.32, "asymmetry": 0.81, "Vzz_axis": "along b", "isotope": "27Al", "quadrupole_coupling_size_MHz": 4.69, "highest_NQR_line_MHz": 1.28}, "Al2": {"Vzz_1e21_V_per_m2": 0.85, "asymmetry": 0.65, "Vzz_axis": "along a", "isotope": "27Al", "quadrupole_coupling_size_MHz": 3.0, "highest_NQR_line_MHz": 0.842}}}, "ground_state": {"method": "r²SCAN", "program": "dft", "energy_above_hull_meV_per_atom": 53, "magnetic_order": "none"}, "notes_on_the_results": {"notes": ["By Löwdin's projections, Al1's p orbital along the axis of Vzz holds 1.14 electrons, and the two across it 1.21 each on average; Al2's p orbital along the axis of Vzz holds 1.17 electrons, and the two across it 1.26 each on average. These counts move charge from anions to cations, so they compare only between sites with like neighbours, and to about 0.03 electron. In our tests an imbalance of under 0.2 electron followed the gradient poorly.", "At Mg1, Mg2, Mg3, Ag1 and Ag2, a coarser mesh of k-points may change the gradient by up to a quarter, or by 0.04 × 10²¹ V/m² where it is small.", "Where the asymmetry is near 1, Vzz's sign and axis say little."]}, "run_times": {"this_property": ["r²SCAN single point with electric field gradients, 2 runs (18 atoms): 13 s (256 k-points) and 45 s (8×8×8 k-mesh) on 16 vCPUs.", "r²SCAN single point (18 atoms, 256 k-points): 21 s on 16 vCPUs (AMD EPYC).", "Together these used 21 vCPU-minutes."]}}